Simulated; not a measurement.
{"formula": "EuAcMg2", "space_group": "P4/mmm", "property": "magnetic ground state among collinear orders", "method": {"name": "r²SCAN", "program": "dft", "known_error": "On compounds whose moments are Eu's in our tests, it told rightly whether a magnet has a net moment or is an antiferromagnet in 40 of 65, gave a net moment to 25 of the 51 antiferromagnets, and gave moments to all 6 that have no magnetic order."}, "notes": ["The moments are spins alone, and a site's is that within a sphere whose radius is about 0.4 of its atom's shortest bond.", "The values with spin–orbit coupling rest on a further run, with no atom moved and the spins started along c. All the others leave it out.", "r²SCAN puts Eu's filled 4f levels too high, which narrows the gap of a compound of divalent Eu or closes it, and its volume can be 5% too small.", "r²SCAN can choose the wrong magnetic order in a metal."], "caution": "Some of these results are doubtful; see the notes after them.", "values": {"magnetic_order": "antiferromagnetic", "kind_of_order_is_decided_in_this_method": true, "net_moment_μB_per_formula_unit": 0.0, "site_moments_μB": {"Eu": [7.05, -7.05]}, "with_spin_orbit": {"sizes_of_spin_moments_μB": {"Eu": 7.01}}, "without_it_on_the_same_k_points": {"sizes_of_spin_moments_μB": {"Eu": 7.04}}, "list_of_orders": [{"order": "the ground state's order (spins opposed in all of the Eu–Eu pairs at 4.12 Å and all at 5.76 Å)", "energy_meV_per_magnetic_atom": -13.7}, {"order": "parallel spins", "energy_meV_per_magnetic_atom": 0}, {"order": "spins opposed in all of the Eu–Eu pairs at 4.12 Å and half at 5.76 Å", "energy_meV_per_magnetic_atom": 28}, {"order": "spins opposed in none of the Eu–Eu pairs at 4.12 Å and half at 5.76 Å", "energy_meV_per_magnetic_atom": 42}]}, "structure": {"cell": {"a": 5.765, "c": 4.118}, "sites": [["Eu", "1a", 0, 0, 0], ["Ac", "1c", 0.5, 0.5, 0], ["Mg", "2e", 0, 0.5, 0.5]], "relaxed_in": "r²SCAN", "starting_structure": "a calculated one from the Alexandria database"}, "ground_state": {"method": "r²SCAN", "program": "dft", "energy_above_hull_meV_per_atom": 15}, "notes_on_the_results": {"notes": ["By their coarse meshes of k-points, the list's energies can be several meV off.", "Spins are opposed in all of the Eu–Eu pairs at 4.12 Å and in all at 5.76 Å. The spins form alternating (111) layers, 2.9 Å apart.", "This is the lowest state found from six collinear starts. The list's distances and energies, per Eu, are from rougher runs with fewer k-points, on the structure relaxed from parallel spins. With the full k-points, and relaxed only where that promised a gain, this state lies 11.3 meV per Eu below parallel spins. Relaxing this order promised next to no gain, so its structure is the one to which the parallel start relaxed. The list leaves out further states, from +51 up."]}}